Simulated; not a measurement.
{"formula": "Zr3AuP", "space_group": "Cmcm", "property": "orbital make-up of the electronic states", "method": {"name": "r²SCAN, with Löwdin's projections of the states", "program": "our DFT code", "known_error": "In our tests on 61 crystals, our DFT code and VASP agreed within 0.05 eV on a centre and 1 point on a share nine times in ten, but another choice of orbitals often changes a share by 10 to 60% of itself, and typically moves a centre by 0.1 eV, or by 0.3 for an early metal's d and 0.7 for a metal's p."}, "notes": ["Our DFT code projects the states on free atoms' orbitals, made orthogonal by Löwdin's method, and our own script averages over energy, so counts and shares are approximate.", "A shell's centre is the mean energy of the middle 80% of its filled states, over all its element's atoms, and its marks are the means around their 10% and 90% points. Its count includes its share of the bonds, so a formally empty shell has one too.", "Energies are from the Fermi level, and states are counted down to −12 eV, or −17 for Zr 4d and P 3p. A shell may have gaps between its marks, so its centre is a mean and needn't be a level. Weight in a distant band can pull a mark far out, and the centre too.", "Densities of states are of both spins, and are converged to about 5%, except beside narrow peaks and in dips. Those at the Fermi level are averaged over about 0.1 eV, so beside a steep edge they take in its tail.", "The rest of the states lies in shells that aren't named, such as most elements' outer s, or in no orbital, as between the atoms. Most metals' empty p shells aren't projected on, so their neighbours' counts and shares take in part of that weight.", "These states are calculated without spin–orbit coupling, which would split Au 5d."], "structure": {"cell": {"a": 3.688, "b": 11.586, "c": 9.654}, "sites": [["Zr", "4c", 0, 0.0631, 0.25], ["Zr", "8f", 0, 0.3576, 0.0616], ["Au", "4c", 0, 0.7497, 0.25], ["P", "4a", 0, 0, 0]], "relaxed_in": "r²SCAN", "starting_structure": "a calculated one from the Open Quantum Materials Database"}, "values": {"filled_shells": {"Zr 4d": {"electrons_per_atom": 3.1, "centre_eV": -2.24, "lower_mark_eV": -5.9, "upper_mark_eV": -0.4}, "Au 5d": {"electrons_per_atom": 9.4, "centre_eV": -5.38, "lower_mark_eV": -5.8, "upper_mark_eV": -4.6}, "P 3p": {"electrons_per_atom": 3.7, "centre_eV": -4.07, "lower_mark_eV": -5.6, "upper_mark_eV": -2.7}}, "states_at_the_fermi_level_per_eV_per_atom": 0.82, "mean_states_per_eV_per_atom_in_ranges_from_the_fermi_level": {"−1.5 to 0 eV": 0.81, "−0.3 to 0 eV": 0.58, "0 to 0.3 eV": 0.92, "0 to 1.5 eV": 0.74}, "shares_at_the_fermi_level_percent": {"Zr 4d": 81, "Au 5d": 5, "P 3p": 2, "the rest": 13}, "states_at_the_fermi_level_per_eV_per_atom_of_its_element": {"Zr 4d": 1.1, "Au 5d": 0.19, "P 3p": 0.066}}, "ground_state": {"method": "r²SCAN", "program": "our DFT code", "energy_above_hull_meV_per_atom": 57, "magnetic_order": "none"}, "notes_on_the_results": {"notes": ["Within 1.5 eV of the Fermi level the density of states, per eV and atom and averaged over about 0.1 eV, is highest (1.37) at −1.20 eV. It stays above half of that from −1.78 to −0.73 eV, which reaches beyond those 1.5 eV. Within 1.5 eV of the Fermi level it is lowest (0.48) at +0.90 eV."]}, "run_times": {"this_property": ["Our DFT code, r²SCAN single point with density of states (10 atoms, 400 k-points, 2,527-point k-mesh for the density of states): 29 s on 16 vCPUs (AMD EPYC)."]}}